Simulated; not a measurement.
{"formula": "MgScVO4", "space_group": "C2/m", "property": "relaxed structure and formation energy", "method": {"name": "r²SCAN+U (U = 1 eV on V)", "program": "dft", "known_error": "On oxides and halides with a U in our tests, it missed measured formation enthalpies by 0.03 eV per atom and volumes by 1% on average. Its competing phases and elements may have used any of our builds. Put on one zero, their energies agreed within 0.13 meV per atom in nine of ten, but about one magnetic run in fifty ended in another state."}, "notes": ["A learned potential took the relaxation's first steps, and DFT finished it. No distortion of lower symmetry was looked for, except any that an order of spins or orbitals brings, so the crystal may be unstable against one.", "The hull is built from a list of measured and predicted phases of these elements, in the same method. Most of those were relaxed by a learned potential and then loosely by DFT, which in a few left the potential's cell as it was.", "The energies of the metals with a U, and of O₂, F₂ and Cl₂, each have a shift that is fitted to measured formation enthalpies.", "A label such as Sc1 counts that element's sites, in the structure's order.", "Our list of phases has no other structure of this formula, so none was compared.", "Its gap is called direct or indirect in the zone of the magnetic cell, which is twice as large as the crystal's primitive cell and folds its bands.", "In our tests on oxides, the gap in r²SCAN with a U missed measured ones by 0.5 eV on average, and was about as often too wide as too narrow.", "r²SCAN+U can choose the wrong magnetic order, or give one to a crystal that really has none.", "With a U, an order of the d orbitals can distort a crystal far more than it really does."], "caution": "Some of these results are doubtful; see the notes after them.", "structure": {"cell": {"a": 10.541, "b": 5.994, "c": 6.14, "beta": 125.31}, "sites": [["Mg", "4i", 0.3772, 0, 0.6262], ["Sc", "2a", 0, 0, 0], ["Sc", "2c", 0, 0, 0.5], ["V", "4e", 0.25, 0.25, 0], ["O", "4i", 0.2448, 0, 0.2243], ["O", "4i", 0.2454, 0, 0.7703], ["O", "8j", 0.0131, 0.2353, 0.7622]], "relaxed_in": "r²SCAN+U (U = 1 eV on V)", "before_relaxation": {"source": "a calculated one from the Alexandria database", "space_group": "Imma", "cell": {"a": 6.142, "b": 6.213, "c": 8.624}, "sites": [["Mg", "4e", 0, 0.25, 0.6224], ["Sc", "4a", 0, 0, 0], ["V", "4c", 0.25, 0.25, 0.25], ["O", "8h", 0, 0.0207, 0.2448], ["O", "8i", 0.234, 0.25, 0.0135]]}}, "values": {"formation_energy_eV_per_atom": -3.161, "energy_above_hull_meV_per_atom": 34, "band_gap_eV": 1.53, "gap_is_direct": false, "least_direct_gap_eV": 1.6, "density_g_per_cm3": 3.86, "volume_Å3_per_atom": 11.31, "magnetic_order": "antiferromagnetic", "kind_of_order_is_decided_in_this_method": true, "net_moment_μB_per_formula_unit": 0.0, "dimensions_of_bonding": 3, "is_polar": false, "nearest_neighbours_Å": {"Mg–O": 1.97, "V–O": 2.04, "Sc–O": 2.08}, "neighbours": {"Mg": "4 O (2 at 1.97, 1 at 2.01 and 1 at 2.03 Å) [MgO₄ tetrahedron]", "Sc1 and Sc2": "6 O at 2.08 to 2.12 Å [ScO₆ octahedron, angles 84 to 96°]", "V": "6 O (4 at 2.04 and 2 at 2.06 Å) [VO₆ octahedron, angles 86 to 94°]", "O1 and O2": "1 Mg at 2.01 to 2.03 Å, 2 V at 2.04 to 2.06 Å and 1 Sc at 2.11 to 2.12 Å", "O3": "1 Mg at 1.97 Å, 1 V at 2.04 Å and 2 Sc at 2.08 and 2.09 Å"}, "shortest_distances_of_other_pairs_Å": {"V–V": 3.0, "Sc–V": 3.03, "Sc–Sc": 3.07, "Mg–Sc": 3.52, "Mg–V": 3.54, "Mg–Mg": 3.71}, "lowest_mixture_of_other_formulas": [{"formula": "MgV2O4", "space_group": "I4_1/a", "share_of_atoms": 0.5, "formation_energy_eV_per_atom": -2.7, "structure_is_from": "the Materials Project"}, {"formula": "Sc2O3", "space_group": "Ia-3", "share_of_atoms": 0.357, "formation_energy_eV_per_atom": -3.946, "structure_is_from": "the Materials Project"}, {"formula": "MgO", "space_group": "Fm-3m", "share_of_atoms": 0.143, "formation_energy_eV_per_atom": -3.047, "structure_is_from": "the Materials Project"}], "energy_above_that_mixture_meV_per_atom": 34}, "notes_on_the_results": {"notes": ["The crystal's structure is within 0.1 Å of space group Imma.", "The crystal's relaxation began in space group Imma with 14 atoms in the primitive cell, and didn't keep that symmetry.", "Through its 4 O, Mg shares corners with 6 Sc and 6 V. Through its 6 O, each Sc shares edges with 2 Sc and 4 V, and corners with 6 Mg. Through its 6 O, V shares edges with 4 Sc and 2 V, and corners with 6 Mg.", "The formation energy is relative to hcp Mg, hcp Sc (ferromagnetic in r²SCAN, unlike the real metal; the moments lower that metal by about 40 meV per Sc atom), V's fitted energy and O₂'s fitted energy.", "Occupations of the d shells' natural orbitals, out of 1 for each spin, with U = 1 eV on V: V, majority 0.99, 0.96, 0.25 × 2, 0.15 and minority 0.22, 0.21, 0.10, 0.08 × 2.", "The electrons with a U may settle in several states, and this is the lowest that a search found in this cell. The orbitals with a U have less symmetry than the starting structure, and the atoms were free to follow."]}, "run_times": {"relaxation_and_ground_state": ["The learned potential PET-OMat, first guess at the structure, which DFT may not use (14 atoms): 7 s on 4 vCPUs (Intel Xeon).", "r²SCAN+U single point, 10 runs: from 8 s (14 atoms, 4×4×4 k-mesh, spin-polarised) to 26 s (28 atoms, 18 k-points, spin-polarised, light settings) on 4 vCPUs (AMD EPYC), summing to 2.9 min.", "r²SCAN+U single point, 8 runs (28 atoms, spin-polarised): from 11 s (32 k-points, light settings) to 34 s (120 k-points) on 16 vCPUs (AMD EPYC), summing to 2.3 min.", "r²SCAN+U search for the lowest filling of the orbitals, 3 runs (spin-polarised, light settings): from 22 s (28 atoms, 8 k-points) to 72 s (14 atoms, 16 k-points) on 4 vCPUs (AMD EPYC), summing to 2.4 min.", "r²SCAN+U relaxation, 9 runs (spin-polarised): from 11 s (14 atoms, 4×4×4 k-mesh, 2 steps) to 50 s (28 atoms, 120 k-points, 4 steps) on 16 vCPUs (AMD EPYC), summing to 3.6 min.", "r²SCAN+U single point with band energies, 3 runs (28 atoms, 120 k-points, spin-polarised): from 24 s (bands at 96 k-points) to 33 s (bands at 61 k-points) on 16 vCPUs (AMD EPYC), summing to 84 s.", "Together these used 2.3 vCPU-hours."]}}